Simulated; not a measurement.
{"formula": "Fe3P", "space_group": "I-4", "property": "the elastic constants, and the bulk, shear and Young's moduli", "method": {"name": "small strains, starting from the crystal as relaxed in revTPSS", "program": "VASP 6.6.1", "run_in": "revTPSS", "as_run": ["VASP strained the relaxed crystal, in revTPSS."], "in_general": "The cell is strained slightly along each independent direction, its atoms are relaxed, and the elastic constants are read from the stresses, in the ground state's own method and magnetic order. The moduli are Hill's means for a dense polycrystal at 0 K. They say how a perfect crystal gives at first, and nothing of when it yields or breaks. Our DFT code, VASP or ABINIT gives the forces and stresses, and our own scripts fit the constants to them. Outside our DFT code they also relax the atoms, and they correct VASP's stress for its cutoff."}, "notes": ["VASP strained the relaxed crystal, in revTPSS."], "structure": {"cell": {"a": 8.935, "c": 4.311}, "sites": [["Fe", "8g", 0.0279, 0.1374, 0.2422], ["Fe", "8g", 0.08, 0.6045, 0.0169], ["Fe", "8g", 0.1736, 0.7199, 0.4908], ["P", "8g", 0.0413, 0.2095, 0.7444]], "relaxed_in": "revTPSS", "starting_structure": "a calculated one from the Materials Project"}, "values": {"bulk_modulus_in_GPa": null, "shear_modulus_in_GPa": null, "Young's_modulus_in_GPa": null}, "notes_on_the_results": {"notes": ["Stiffness: no result. A strained cell's calculation didn't finish."]}, "run_times": {"this_calculation": ["VASP, check of an input that wasn't run, unfinished: 1 s on 32 vCPUs (AMD EPYC).", "VASP, revTPSS single point, with its SCF unconverged (32 atoms, 160 k-points, spin-polarised): 16 h on 32 vCPUs (AMD EPYC).", "The learned potential PET-OMat, finite-difference Hessian to precondition DFT's relaxation (16 atoms): 11 s on 4 vCPUs (AMD EPYC).", "VASP, revTPSS relaxation in a fixed cell for the elastic constants, unfinished (16 atoms, 10×10×10 k-mesh, spin-polarised): 5.0 h on 32 vCPUs (AMD EPYC).", "Together these used 678 vCPU-hours."]}}